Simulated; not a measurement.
{"series": "Ta through monolayer h-BN with no defect, under biaxial tension", "what_changes": "the strain", "about": "These values are gathered from the members' own records, and the series may have further members that aren't given here. A pair of members is compared in the methods that have both. The methods disagree on it if two put it in opposite orders, each by more than any stated margin, and it's otherwise too close to tell if one is within that margin. Signs are counted likewise. A percentage is null where the mean size is within the margin. Agreement between methods doesn't show that they're right.", "quantities": [{"quantity": "the barrier for one neutral atom to pass through, from where it lands on the upper face (0 where it falls into the opening; a low one can hide a deep trap, as it leaves out the energy to get away), in eV", "methods_and_checks": ["Plane-wave PAW DFT in our DFT code, on a neutral, free-standing sheet. r²SCAN+rVV10 (in TaS₂ and NbS₂, rev-vdW-DF2) relaxed the minima and paths, which the learned potential PET-MAD-S 1.6 proposed, and the other functionals are single points at its structures. The barriers are unchecked, as we found no measured one for a metal's passage through a known opening. Against related measurements, mostly on supported sheets or bulk crystals, r²SCAN+rVV10 missed two of our marks. Taking a top under the free atom's energy plus 0.3 eV as passable, it gave 4 of 5 reported outcomes (3 of them inferred with DFT's help), but not the only one that was blocked, Au at bilayer silica. For K on graphene it gave a binding 46% (0.46 eV) stronger, and a height just over 7% lower, than those on graphite, against marks of 25% and 7%. It met our marks on 6 bond lengths in graphene's holes (1.2% off on average; 4 are EXAFS fits of N-doped carbon powders) and on adatoms' sites and magnetism (5 of 6 right, but not Co's site). The search can miss a lower path or minimum. A second one, with other random starts and twice the effort, moved 5 of 58 random cases' barriers by over 0.1 eV: one down by 0.4 eV (53%), and four up by 8 to 14%. Another learned potential led DFT to a barrier over 0.1 eV lower in 2 of 27 (by 4 to 5%), and to such a deeper minimum in 1 of 28 (by 7% of its binding). Cells about twice as large moved 10 barriers by 0.05 eV on average (1.5% of their mean, but 45% of the smallest), and their binding energies by up to 7%, though the cases that depend most on the k-mesh weren't among them. In 4 cases VASP, on the same structures, differed by up to 0.02 eV in the barrier (at most 8%) and up to 0.13 eV in the binding energy (29% of that one)."], "members": [{"member": "0%", "note": "In r²SCAN+rVV10 the cell's moment is 5 μB at the upper landing and 1 at the top, so the barrier assumes that the spin changes freely on the way.", "r²SCAN+rVV10": 3.87, "HSE06+rVV10": 4.09, "rev-vdW-DF2": 3.43, "RPBE": 3.26}, {"member": "2%", "note": "In r²SCAN+rVV10 the cell's moment is 3 μB at the upper landing and 1 at the top, so the barrier assumes that the spin changes freely on the way.", "r²SCAN+rVV10": 3.66, "HSE06+rVV10": 3.8, "rev-vdW-DF2": 3.43, "RPBE": 3.41}, {"member": "4%", "note": "In r²SCAN+rVV10 the cell's moment is 3 μB at the upper landing and 1 at the top, so the barrier assumes that the spin changes freely on the way.", "r²SCAN+rVV10": 2.94, "HSE06+rVV10": 3.01, "rev-vdW-DF2": 2.82, "RPBE": 2.94}, {"member": "6%", "note": "In r²SCAN+rVV10 the cell's moment is 3 μB at the upper landing and 1 at the top, so the barrier assumes that the spin changes freely on the way.", "r²SCAN+rVV10": 1.76, "HSE06+rVV10": 1.67, "rev-vdW-DF2": 1.9, "RPBE": 2.35}], "agreement": {"margin": 0.1, "all methods": {"on_each_member's_sign": {"agree": 4, "disagree": 0}, "on_each_pair's_order": {"agree": 5, "disagree": 1}}, "HSE06+rVV10 against r²SCAN+rVV10": {"on_each_member's_sign": {"agree": 4, "disagree": 0}, "on_each_pair's_order": {"agree": 6, "disagree": 0}, "mean_difference": 0.085, "mean_absolute_difference_as_percent_of_the_mean_size": 4.3, "mean_absolute_difference_in_changes_between_members_as_percent_of_their_mean_size": 14.2}, "rev-vdW-DF2 against r²SCAN+rVV10": {"on_each_member's_sign": {"agree": 4, "disagree": 0}, "on_each_pair's_order": {"agree": 5, "disagree": 0, "too_close_to_tell": 1}, "mean_difference": -0.163, "mean_absolute_difference_as_percent_of_the_mean_size": 7.6, "mean_absolute_difference_in_changes_between_members_as_percent_of_their_mean_size": 26.2}, "RPBE against r²SCAN+rVV10": {"on_each_member's_sign": {"agree": 4, "disagree": 0}, "on_each_pair's_order": {"agree": 5, "disagree": 1}, "mean_difference": -0.0675, "mean_absolute_difference_as_percent_of_the_mean_size": 11.9, "mean_absolute_difference_in_changes_between_members_as_percent_of_their_mean_size": 54.6}}}, {"quantity": "the atom's binding energy in the deepest minimum that was found at the opening with the sheet's atoms in their places, from the free atom (positive where it binds), in eV", "methods_and_checks": ["Plane-wave PAW DFT in our DFT code, on a neutral, free-standing sheet. r²SCAN+rVV10 (in TaS₂ and NbS₂, rev-vdW-DF2) relaxed the minima and paths, which the learned potential PET-MAD-S 1.6 proposed, and the other functionals are single points at its structures. The barriers are unchecked, as we found no measured one for a metal's passage through a known opening. Against related measurements, mostly on supported sheets or bulk crystals, r²SCAN+rVV10 missed two of our marks. Taking a top under the free atom's energy plus 0.3 eV as passable, it gave 4 of 5 reported outcomes (3 of them inferred with DFT's help), but not the only one that was blocked, Au at bilayer silica. For K on graphene it gave a binding 46% (0.46 eV) stronger, and a height just over 7% lower, than those on graphite, against marks of 25% and 7%. It met our marks on 6 bond lengths in graphene's holes (1.2% off on average; 4 are EXAFS fits of N-doped carbon powders) and on adatoms' sites and magnetism (5 of 6 right, but not Co's site). The search can miss a lower path or minimum. A second one, with other random starts and twice the effort, moved 5 of 58 random cases' barriers by over 0.1 eV: one down by 0.4 eV (53%), and four up by 8 to 14%. Another learned potential led DFT to a barrier over 0.1 eV lower in 2 of 27 (by 4 to 5%), and to such a deeper minimum in 1 of 28 (by 7% of its binding). Cells about twice as large moved 10 barriers by 0.05 eV on average (1.5% of their mean, but 45% of the smallest), and their binding energies by up to 7%, though the cases that depend most on the k-mesh weren't among them. In 4 cases VASP, on the same structures, differed by up to 0.02 eV in the barrier (at most 8%) and up to 0.13 eV in the binding energy (29% of that one)."], "members": [{"member": "0%", "r²SCAN+rVV10": 0.8, "HSE06+rVV10": 0.68, "rev-vdW-DF2": 0.67, "RPBE": 0.1}, {"member": "2%", "r²SCAN+rVV10": 0.91, "HSE06+rVV10": 0.82, "rev-vdW-DF2": 0.8, "RPBE": 0.15}, {"member": "4%", "r²SCAN+rVV10": 1.12, "HSE06+rVV10": 1.03, "rev-vdW-DF2": 0.99, "RPBE": 0.35}, {"member": "6%", "r²SCAN+rVV10": 1.35, "HSE06+rVV10": 1.26, "rev-vdW-DF2": 1.21, "RPBE": 0.58}], "agreement": {"margin": 0.1, "all methods": {"on_each_member's_sign": {"agree": 3, "disagree": 0, "too_close_to_tell": 1}, "on_each_pair's_order": {"agree": 5, "disagree": 0, "too_close_to_tell": 1}}, "HSE06+rVV10 against r²SCAN+rVV10": {"on_each_member's_sign": {"agree": 4, "disagree": 0}, "on_each_pair's_order": {"agree": 6, "disagree": 0}, "mean_difference": -0.0975, "mean_absolute_difference_as_percent_of_the_mean_size": 9.3, "mean_absolute_difference_in_changes_between_members_as_percent_of_their_mean_size": 4.8}, "rev-vdW-DF2 against r²SCAN+rVV10": {"on_each_member's_sign": {"agree": 4, "disagree": 0}, "on_each_pair's_order": {"agree": 6, "disagree": 0}, "mean_difference": -0.128, "mean_absolute_difference_as_percent_of_the_mean_size": 12.2, "mean_absolute_difference_in_changes_between_members_as_percent_of_their_mean_size": 4.8}, "RPBE against r²SCAN+rVV10": {"on_each_member's_sign": {"agree": 3, "disagree": 0, "too_close_to_tell": 1}, "on_each_pair's_order": {"agree": 5, "disagree": 0, "too_close_to_tell": 1}, "mean_difference": -0.75, "mean_absolute_difference_as_percent_of_the_mean_size": 71.8, "mean_absolute_difference_in_changes_between_members_as_percent_of_their_mean_size": 11.8}}}]}